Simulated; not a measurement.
{"formula": "VO2F", "space_group": "Cc", "property": "Bader charges", "method": {"name": "r²SCAN, with Bader's analysis of the density", "program": "our DFT code", "known_error": "In our tests on over 100 crystals, our DFT code's and VASP's mean charges of an element differed by 0.01 e in the median, and by about 0.3 e at most, in perchlorates, where our DFT code's match a calculation with all the electrons."}, "notes": ["Sites are numbered by element in the order of the structure's list, and are given only where an element's atoms differ by 0.05 e or more.", "A Bader charge is not an oxidation state: in a salt it's usually smaller, and in an alloy it also counts how the atoms share the space.", "Our own script averages the atoms' charges, and gives any maximum of the density on a bond between two like atoms of a non-metal or metalloid to those atoms.", "The remaining notes are on the crystal's structure and ground state.", "The gap in r²SCAN is typically 20 to 30% too narrow, by our tests."], "values": {"mean_charges_e": {"V": 2.38, "O": -0.84, "F": -0.69}, "charges_of_unlike_sites_e": {"O1": -0.91, "O2": -0.77}, "mean_basin_volumes_Å3": {"V": 6.5, "O": 14.4, "F": 13.2}}, "structure": {"cell": {"a": 8.98, "b": 4.993, "c": 5.162, "beta": 122.59}, "sites": [["V", "4a", 0, 0.2336, 0], ["O", "4a", -0.0011, 0.0371, 0.7016], ["O", "4a", 0.2006, 0.3321, 0.1955], ["F", "4a", 0.4137, 0.0355, 0.6915]], "relaxed_in": "r²SCAN", "starting_structure": "a calculated one from the Materials Project"}, "ground_state": {"method": "r²SCAN", "program": "our DFT code", "energy_above_hull_meV_per_atom": 3, "magnetic_order": "none"}, "run_times": {"this_property": ["Our DFT code, r²SCAN single point with Bader charges (8 atoms, 384 k-points): 18 s on 4 vCPUs (AMD EPYC)."]}}